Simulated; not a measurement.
{"formula": "W2MoSe2S4", "space_group": "P-6m2", "property": "doping limits", "method": {"name": "r²SCAN+rVV10 supercells of the charged native defects, at one k-point, corrected for their size, and set against HSE06's band edges", "program": "VASP 6.6.1, with our DFT code for the band edges and the permittivity, and pydefect 0.10.1 for the correction", "known_error": "Where two crystals' limits differed by 0.75 eV or more, the one with the lower value had reached the higher measured carrier density in 26 of 26 p-type pairs, mostly against three oxides, and 36 of 47 n-type ones, and in wide gaps the limits can be too hopeful by 0.7 eV or more."}, "notes": ["The limits are from vacancies of W, Mo, Se and S; interstitial W, Mo, Se and S; the antisites S on W, S on Mo, Se on W, Se on Mo, W on S, W on Se, Mo on S and Mo on Se. Net charges are in brackets, with any spin. With its electrons paired, each is taken at its usual charges, or, if it has none, at growing charges of both signs, up to one that is too great for it, and beyond 4 only as far as its ions' full charges lead. Unpaired electrons are tried where one of those states has a level for them. A listed state needn't be the defect's stable one anywhere in the gap, and at a high charge may include carriers that the host traps beside it. The supercell has 81 atoms, and its images lie 9.6 Å apart. There, at one mean-value k-point, away from Γ, VASP relaxed 147 defect structures with PBEsol, and then, with r²SCAN+rVV10, each defect's best at each charge that it held. A relaxation stops, often at its first step in the second functional, once it is predicted to gain under 4 meV more in the first or 8 meV in the second, and that gain is counted. One that runs out of steps may have up to 50 meV left. The size correction (after Kumagai and Oba) uses a static permittivity of 5.1 to 14.0 by axis.", "A limit is the Fermi level at which the first of these native defects costs nothing, and says nothing of whether a dopant dissolves or is shallow.", "The remaining notes are on the crystal's structure and ground state.", "The gap in r²SCAN+rVV10 is typically 20 to 30% too narrow, by our tests."], "caution": "Some of these results are doubtful; see the notes after them.", "structure": {"cell": {"a": 3.21, "c": 19.655}, "sites": [["W", "2g", 0, 0, 0.327], ["Mo", "1c", "1/3", "2/3", 0], ["Se", "2g", 0, 0, 0.086], ["S", "2h", "1/3", "2/3", 0.2481], ["S", "2h", "1/3", "2/3", 0.4058]], "relaxed_in": "r²SCAN+rVV10", "starting_structure": "a calculated one from the Alexandria database"}, "values": {"host_band_gap_eV": 1.48, "p_type_limit_above_valence_band_eV": -2.16, "n_type_limit_below_conduction_band_eV": -1.19, "growth_for_these_limits": "the best for each doping", "are_only_lower_bounds": true}, "ground_state": {"method": "r²SCAN+rVV10", "program": "our DFT code", "energy_above_hull_meV_per_atom": 20, "magnetic_order": "none"}, "notes_on_the_results": {"notes": ["Aligned by the mean electrostatic potential, HSE06's valence-band top lies 0.23 eV below r²SCAN+rVV10's, and its conduction-band bottom 0.12 eV above r²SCAN+rVV10's, whose gap is 1.13 eV with the supercell's settings. These values leave out spin–orbit coupling, which narrows the ground state's gap by 0.05 eV. The chemical potentials are bounded by the crystal's competing phases, calculated in our DFT code with r²SCAN+rVV10 at 0 K. Any lower form of its own formula is ignored. These energies put the crystal 20 meV per atom above its competing phases of other formulas, which is within the functional's error, so it is taken as level with them, which narrows the chemical potentials' range or fixes them.", "p-type limit: −2.16 eV, counted from the valence-band top into the gap, and so inside the band. Only with the Fermi level there would interstitial Mo (2+, spin 1) cost nothing. This is with chemical potentials, counted from the elements at 0 K, of −2.04 eV for W, −2.26 eV for Mo, 0.00 eV for Se and −0.36 eV for S, in equilibrium with elemental Se, solid WS₂ from the Materials Project, solid MoSe₂ from the Materials Project and solid MoS₂ from the Materials Project.", "In that growth, with the Fermi level at the valence-band top, the formation energies, in the order in which the donors would pin it, are 4.32 eV for interstitial Mo (2+, spin 1), 5.34 eV for interstitial W (2+, spin 1), 6.57 eV for Mo on S (2+), 7.18 eV for W on S (2+), 7.29 eV for W on Se (2+), 4.11 eV for S on Mo (+, spin 1/2), 4.23 eV for Se on Mo (+, spin 1/2), 5.20 eV for interstitial Mo (+, spin 1/2), 6.05 eV for interstitial W (+, spin 1/2), 6.08 eV for Mo on Se (+, spin 1/2), 6.54 eV for Mo on S (+, spin 1/2) and 7.28 eV for W on S (+, spin 1/2). Where a defect costs more at a greater charge, by these energies it never takes that charge with the Fermi level in the gap. Interstitial Mo (2+, spin 1) has 6 S at 2.52 Å.", "n-type limit: −1.19 eV, counted from the conduction-band bottom into the gap, and so inside the band. Only with the Fermi level there would the S vacancy (2−), the W vacancy (3−, spin 1/2) and interstitial Se (2−) cost nothing. This is with chemical potentials, counted from the elements at 0 K, of −0.92 eV for W, −1.15 eV for Mo, −0.56 eV for Se and −0.91 eV for S, in equilibrium with solid WS₂ from the Materials Project, solid MoSe₂ from the Materials Project and solid MoS₂ from the Materials Project.", "In that growth, with the Fermi level at the conduction-band bottom, the formation energies, in the order in which the acceptors would pin it, are 2.38 eV for the S vacancy (2−), 3.57 eV for the W vacancy (3−, spin 1/2), 2.39 eV for interstitial Se (2−), 2.67 eV for interstitial S (2−), 5.97 eV for W on S (4−), 1.85 eV for the Se vacancy (−, spin 1/2), 4.04 eV for the Mo vacancy (2−), 4.10 eV for the W vacancy (2−), 2.30 eV for the S vacancy (−, spin 1/2), 4.86 eV for Se on W (2−), 5.06 eV for S on W (2−), 5.12 eV for Se on Mo (2−), 5.38 eV for S on Mo (2−), 3.12 eV for interstitial Se (−, spin 1/2), 6.60 eV for W on Se (2−), 6.78 eV for W on S (2−), 3.42 eV for interstitial S (−, spin 1/2), 3.95 eV for the Mo vacancy (−, spin 1/2), 4.64 eV for the W vacancy (−, spin 1/2), 4.96 eV for Se on Mo (−, spin 1/2), 4.99 eV for S on Mo (−, spin 1/2), 5.13 eV for Se on W (−, spin 1/2), 5.29 eV for S on W (−, spin 1/2), 6.23 eV for W on S (−, spin 3/2) and 6.62 eV for W on Se (−, spin 1/2). Where a defect costs more at a greater charge, by these energies it never takes that charge with the Fermi level in the gap. Around the S vacancy (2−), its 3 nearest W (at first 2.42 Å away) move by under 0.05 Å on average.", "The S vacancy (2+), the S vacancy (+), the Se vacancy (2+), the Se vacancy (+), interstitial W (4+), interstitial W (3+), interstitial Mo (4+), interstitial Mo (3+), S on W (2+), S on W (+), S on Mo (2+), Se on W (2+), Se on W (+), Se on Mo (2+), W on S (4+), W on S (3+), W on Se (4+), W on Se (+), W on Se (3+), Mo on S (4+), Mo on S (3+), Mo on Se (2+), Mo on Se (4+) and Mo on Se (3+) are left out, since each doesn't hold that charge here, and takes electrons from the valence band or from distant atoms. The Se vacancy (2−), the W vacancy (4−), the Mo vacancy (4−), the Mo vacancy (3−), S on W (4−), S on W (3−), S on Mo (4−), S on Mo (3−), Se on W (4−), Se on W (3−), Se on Mo (4−), Se on Mo (3−), W on S (3−), W on Se (4−), W on Se (3−), Mo on S (2−), Mo on S (4−), Mo on S (−), Mo on S (3−), Mo on Se (2−) and Mo on Se (−) are left out, since each doesn't hold that charge here, and gives electrons to the conduction band or to distant atoms. Whether a defect holds a charge was tested only in PBEsol or r²SCAN, so a state that is left out might be held with the Fermi level between r²SCAN's band edge and HSE06's. Both limits lie beyond r²SCAN's own band edges, so such a state could pin the Fermi level sooner. W on Mo and Mo on W weren't calculated, being neutral at the ions' usual charges. But such an added ion may take another charge, so a limit may be too hopeful. A hole or an electron in a wide orbital that is made of a band's own states is taken to move with that band's edge from r²SCAN to HSE06. The formation energies above include that change, which is 0.68 eV for S on Mo (+, spin 1/2), 0.68 eV for Se on Mo (+, spin 1/2), 0.91 eV for W on Se (2+), 0.23 eV for the S vacancy (2−), 0.12 eV for the W vacancy (3−, spin 1/2), 0.47 eV for the Mo vacancy (2−), 0.70 eV for S on Mo (2−), 0.12 eV for S on Mo (−, spin 1/2), 0.47 eV for Se on Mo (2−), 0.23 eV for W on S (2−), 0.70 eV for W on S (4−), 0.47 eV for W on Se (2−) and 0.35 eV for W on Se (−, spin 1/2). Far inside a band, a charge state that wasn't calculated can form first. So may one that the defect doesn't hold at the band's edge. Such a limit can therefore be too hopeful, by up to about 1 eV.", "A separate study of the Se vacancy found a state at a charge of −2 that isn't counted here. In the same growth it would put the n-type limit at −1.00 eV, so the one that is given may be too hopeful."]}, "run_times": {"this_property": ["Our DFT code, r²SCAN single point, 2 runs (9 atoms): 16 s (98 k-points) and 18 s (288 k-points) on 4 vCPUs (AMD EPYC).", "Our DFT code, r²SCAN single point with band energies, 3 runs (9 atoms, 98 k-points): from 13 s (bands at 28 k-points) to 22 s (bands at 67 k-points) on 4 vCPUs (AMD EPYC), summing to 48 s.", "Our DFT code, HSE06 single point with band energies (9 atoms, 162 k-points, bands at 1 k-point): 62 s on 16 vCPUs (Intel Xeon).", "Our DFT code, r²SCAN single point with band energies (9 atoms, 162 k-points, bands at 4 k-points): 8 s on 4 vCPUs (Intel Xeon).", "Our DFT code, r²SCAN DFPT Γ-point phonons, permittivity and Born charges with their ground state (9 atoms, 200 k-points, further k-points of its own for the field's response): 52 s on 16 vCPUs (Intel Xeon).", "pydefect, finite-size charge corrections, 192 runs: 2 to 4 s each on 4 vCPUs, summing to 8.7 min.", "Its runs, timed or not, include those on the perfect crystal, and any on an element, but not those behind its hull of competing phases."]}}